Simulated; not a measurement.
{"formula": "CeMgTcN3", "space_group": "P2_1/m", "property": "refractive index and optical absorption", "method": {"name": "r²SCAN by independent particles, moved to HSE06's gap, without excitons, local fields, phonons or spin–orbit coupling", "program": "dft", "known_error": "In our tests on 54 crystals with direct gaps over 1.2 eV, it missed the refractive index measured below the gap by 3% on average, while Abbe numbers were about a quarter too high, and absorption near the edge was often only half the measured."}, "notes": ["r²SCAN misplaces the f levels of Ce, so the transitions from or to them are unreliable.", "The onsets share the error of HSE06's gap. In our three tests on gaps that end in an empty f level, HSE06 without spin–orbit coupling lay 0 to 1.1 eV above the measured optical gap.", "Coordinates of k are in the reciprocal axes of the conventional cell."], "caution": "The crystal's structure or ground state is in some doubt; see the notes after the results.", "structure": {"cell": {"a": 5.699, "b": 3.162, "c": 8.422, "beta": 106.98}, "sites": [["Ce", "2e", 0.0304, 0.25, 0.2153], ["Mg", "2e", 0.6415, 0.25, 0.4191], ["Tc", "2e", 0.5039, 0.25, 0.876], ["N", "2e", 0.1852, 0.25, 0.6743], ["N", "2e", 0.2546, 0.25, 0.0081], ["N", "2e", 0.6553, 0.25, 0.6723]], "relaxed_in": "r²SCAN", "starting_structure": "a calculated one from the Alexandria database"}, "values": {"refractive_index_at_long_wavelengths": 4.49, "electronic_permittivity": 20.1, "refractive_index_at_589_nm": 3.91, "refractive_index_at_589_nm_by_polarisation": {"along b": 4.25, "nearly perpendicular to the bc plane": 3.22, "at 8° from c": 4.31}, "birefringence_at_long_wavelengths": 1.458, "birefringence_at_589_nm": 1.093, "abbe_number": null, "onset_of_direct_absorption_at_1_per_μm_eV": 0.99, "onset_above_band_gap_eV": 0.06, "onset_of_direct_absorption_at_10_per_μm_eV": 1.12, "direct_absorption_at_589_nm_per_μm": 43, "efficiency_of_an_ideal_solar_cell_0.5_μm_thick_by_direct_absorption_percent": 28.4}, "ground_state": {"method": "r²SCAN", "program": "dft", "energy_above_hull_meV_per_atom": 73, "magnetic_order": "none"}, "notes_on_the_results": {"notes": ["Every transition is moved up by 0.48 eV, which makes the least direct gap 0.98 eV, as in HSE06. The band gap in HSE06 is 0.92 eV, and without phonons nothing is absorbed between the two.", "The transition across r²SCAN's least direct gap, at a point near k = (0.43, 0, −0.11), is weak: its Kane energy 2|p|²/m is 0.09 eV, as a mean over polarisations. No transition at that point up to 3.0 eV higher has a mean Kane energy of 1 eV.", "Some polarisation reaches 1 per μm at 0.98 eV, and at 1.11 eV all of them do, a spread of 0.13 eV. The first polarisation lies at 27° from a and the last nearly perpendicular to the ab plane, 66° apart.", "Up to 8 eV, the mean ε₂, smoothed by 0.1 eV, has peaks of 29 at 1.3 eV and 16 at 2.1 eV.", "Light of 589 nm lies above the direct gap, so the index there is the real part of a complex one, which we haven't tested and which can change fast with the wavelength. The mean index doesn't rise from 656 nm to 486, where it is 3.98 and 3.56, so it has no Abbe number.", "Sunlight (AM1.5G) offers 52.0 mA/cm² above the band gap of 0.92 eV, of which a film 500 nm thick on a mirror, with no reflection at its front, absorbs 48.6 by direct transitions. With only the radiative loss of a perfect absorber with that gap, a film's efficiency would be 28.4%.", "The remaining notes are on the crystal's structure and ground state.", "In r²SCAN, a gap as narrow as this crystal's is often half the real one, or less."]}, "run_times": {"this_property": ["HSE06 single point with band energies (12 atoms, 135 k-points, bands at 12 k-points): 5.4 min on 16 vCPUs (Intel Xeon).", "HSE06 single point (12 atoms, 135 k-points): 57 s on 16 vCPUs (AMD EPYC).", "r²SCAN single point with independent-particle optics (12 atoms, 216 k-points, 120 bands, k·p interpolation between the k-points): 1.7 min on 4 vCPUs (Intel Xeon).", "r²SCAN single point with independent-particle optics (12 atoms, 216 k-points, 1 k-point for the optics, 49 empty bands): 49 s on 4 vCPUs (Intel Xeon).", "Together these used 1.9 vCPU-hours."]}}